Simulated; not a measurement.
{"title": "On chlorinated monoclinic HfO₂(-111), with 9.2 Cl per nm², one Hf atom takes 1 OH in exchange for the surface's halide", "sort": "ligand exchange", "process": "A model of a step in thermal atomic layer etching. Materials and reagents are varied systematically, so this pair needn't be a known or workable etch.", "surface": "chlorinated monoclinic HfO₂(-111), with 9.2 Cl per nm². The reacting atom is one of the top Hf atoms, chosen for its bonds to Cl. As prepared it has 4 O and 3 Cl as neighbours, of which no Cl is terminal. But the starting surface here is a rebuilt form that a search found, 0.76 eV below the prepared one in r²SCAN+rVV10, in which the Hf atom has already come out onto the surface, 3.2 Å from its site, and has 5 Cl and 1 O as neighbours. Some O and Cl have also changed sites.", "notation": "Each energy is that of its equation's right side less the left, so it's negative where energy is released. What isn't in square brackets is a gas.", "series": [{"series": "On chlorides, heavier halides and chlorinated surfaces, a metal atom takes 1 OH in exchange for the surface's halide", "what_changes": "the surface", "here": "chlorinated monoclinic HfO₂(-111), with 9.2 Cl per nm²"}, {"series": "On chlorinated monoclinic HfO₂(-111), with 9.2 Cl per nm², one Hf atom takes 1 of an anionic ligand in exchange for the surface's halide", "what_changes": "the ligand", "here": "OH"}, {"series": "On chlorinated monoclinic HfO₂(-111), with 9.2 Cl per nm², one Hf atom takes one OH after another", "what_changes": "their number", "here": 1}], "method": {"slab": "The slab was cut from the bulk crystal, with 3 trilayers, of which the lowest is held. Some of the top layer's O were each exchanged for two Cl, at places that were sought with the learned potential PET-MAD and ranked in r²SCAN+rVV10. Its back has the same ending, which is held too. For this record DFT relaxed all but the 42 held atoms of the slab's 120 (Hf₃₆O₆₀Cl₂₄), in a periodic cell of 11.87 by 12.09 Å at 114° (1.31 nm²) that is 30 Å high.", "dft": "Plane-wave PAW DFT in our DFT code, with a cutoff of 570 eV (around which the plane waves fade out), the Γ point alone, Gaussian smearing of 0.02 eV and a dipole correction. Each gas is one molecule in a box, at the same cutoff. Structures were converged on r²SCAN+rVV10's own forces, to 0.03 eV/Å unless a doubt says otherwise, by our optimiser, in which a learned potential only chooses the next point. Each energy is then a single point with a search for lower electronic states, magnetic ones included. The values in HSE06-D3(BJ), rev-vdW-DF2, RPBE and ωB97M-V are such single points on r²SCAN+rVV10's structures, and not those methods' own minima or saddles. RPBE has no dispersion term, so can put a state that dispersion binds, as it does a large adsorbed molecule, far too high.", "search": "Each changed surface was searched with the potential PET-MAD-S 1.6, learned from r²SCAN without spin, with D3(BJ) added, in 288 to 528 relaxations from random starts, short hot dynamics, ligands placed anew and hops of anions. Only forms in which every ligand is whole and bonded to the reacting atom, and no other metal atom has moved by over 1.6 Å, were counted. Those counts include a deeper search, from new starts and with more moves of anions, for the starting surface, the surface with 1 OH on its Hf atom and 1 Cl fewer and the surface without its Hf atom and 4 Cl. The prepared surface stays the start unless DFT puts another form over 0.1 eV lower. The vacancy was also searched without the limit on moves, which gained 0.1 eV at most. More starts were then made from these states' forms and their relatives' (with other ligands, or more or fewer, on this slab or a like one), and most were first relaxed and ranked with a second learned potential. Such a start led DFT to the given form of [the starting surface]. This record's counts and times leave out that ranking, and the starts that weren't kept. Molecules' shapes and spins were searched with the learned potential OrbMol-v2. DFT relaxed the lowest one or few of each, and its own lowest is given. A lower form may exist."}, "known_errors": ["This sort missed our check against the temperatures at which chlorosilanes and TiCl₄ begin to etch fluoride powders, which tests only an order. Over 17 cases, the energy of an atom's whole removal from one flat face in r²SCAN+rVV10 put 28 of 38 like pairs (74%) in the measured order, where the mark was 75% and chance gives 50%. Those cases rest on seven slabs, and no other ligand or sort of surface was tested.", "A search with twice the effort and another seed led DFT to a form of one of the changed surfaces over 0.1 eV lower in 11 of 46 repeated cases (by up to 1.33 eV). Those repeats were made without any deeper search. On halides, slabs with 1.5 to 2.1 times the atoms changed 12 cases' energies by 0.076 eV on average (2.1% of their mean size), and by at most 0.22. VASP, on the same structures and where it found the same total moments, changed 26 cases' energies by 0.035 eV on average (1.3% of their mean size), and by at most 0.18. A finer k-mesh changed 24 cases' energies by 0.007 eV on average (0.2% of their mean size), and by at most 0.08.", "With two or more ligands on the atom, one search alone can miss a far lower form. ", "Molecules and crystals passed our check of the changes between like cases, against measured or tabulated enthalpies, which include the vibrations that these energies lack. r²SCAN+rVV10's mean errors, with their shares of the enthalpies' mean size, were 0.17 eV (5%) for 19 sublimations of halides, 0.10 eV (9%) for 13 gaseous dimers and adducts, 0.31 eV (33%) for 9 gas reactions that each exchange two to four F for Cl (half of it from InF₃ alone) and 0.33 eV (35%) for 4 reactions that form gaseous acetylacetonates. In the first two groups its values mostly lie above the enthalpies. On r²SCAN+rVV10's structures the four shares were 4, 8, 50 and 52% in HSE06-D3(BJ); 11, 10, 39 and 46% in rev-vdW-DF2; 43, 42, 41 and 53% in RPBE; 4, 5, 35 and 24% in ωB97M-V.", "Energies are electronic ones, extrapolated to no smearing, with no zero-point, thermal or entropy terms and no spin–orbit coupling. They hold for this slab and coverage, and the slab's size wasn't varied for this case.", "These are differences between minima. No barrier was calculated, nor any decomposition of the ligands, and each gas is the one written molecule, though some would condense or form larger ones."], "doubts": ["Its Cl are crowded, as close as about 3 Å, so taking one off also releases strain."], "values": [{"quantity": "energy to take up the last ligand from its acid", "definition": "[the starting surface] + H₂O → [the surface with 1 OH on its Hf atom and 1 Cl fewer] + HCl", "eV": {"r²SCAN+rVV10": -0.32, "HSE06-D3(BJ)": -0.28, "rev-vdW-DF2": 0.01, "RPBE": 1.22, "ωB97M-V": -0.38}, "agreement": "The 4 methods with dispersion lie on both sides of zero, and span 0.39 eV, or 122% of r²SCAN+rVV10's value. RPBE, without dispersion, has the opposite sign to r²SCAN+rVV10."}, {"quantity": "energy for the atom to leave with its ligands", "definition": "[the surface with 1 OH on its Hf atom and 1 Cl fewer] → [the surface without its Hf atom and 4 Cl] + HfCl₃(OH)", "eV": {"r²SCAN+rVV10": 2.83, "HSE06-D3(BJ)": 3.07, "rev-vdW-DF2": 2.05, "ωB97M-V": 3.08}}, {"quantity": "energy for the atom to leave as its plain halide", "definition": "[the starting surface] → [the surface without its Hf atom and 4 Cl] + HfCl₄", "eV": {"r²SCAN+rVV10": 2.27, "HSE06-D3(BJ)": 2.53, "rev-vdW-DF2": 1.85, "RPBE": 0.02, "ωB97M-V": 2.51}, "agreement": "The 4 methods with dispersion agree on the sign, and span 0.68 eV, or 30% of r²SCAN+rVV10's value."}, {"quantity": "energy of the whole removal from this site", "definition": "[the starting surface] + H₂O → [the surface without its Hf atom and 4 Cl] + HfCl₃(OH) + HCl", "eV": {"r²SCAN+rVV10": 2.51, "HSE06-D3(BJ)": 2.79, "rev-vdW-DF2": 2.06, "ωB97M-V": 2.7}}], "notes": ["In the search for the surface with 1 OH on its Hf atom and 1 Cl fewer, the learned potential met a form 0.59 eV below its own lowest, in which a ligand was no longer bonded to the reacting atom, and which DFT didn't calculate. That form was passed over, so the state may be metastable.", "With 1 OH, 2 of the surface's own O have changed site. That state's energy includes this, on which the methods can differ much.", "With 1 OH, the Hf atom has sunk back towards the slab, which undoes part of the rebuilding.", "Around the vacancy, 1 of the surface's own O has changed site. That state's energy includes this, on which the methods can differ much."], "states": {"about": "All of these are r²SCAN+rVV10's, unless a key names another method. An atom's number is its place in the cell, and a bonded neighbour is any atom within about 1.3 times the sum of the covalent radii. A slab's gap and edges are those of the whole thin slab at its k-points, surface states and underside included, so they aren't the material's own. Where a molecule has no bound empty level, its LUMO is a state of its box. The dipole is the whole cell's, and is positive where its positive end is on top. Numbers differ from state to state. Positions are those of the reacting atom, its ligands and their bonded neighbours, or of the atoms around a vacancy, with the vacuum along +z.", "each": [{"state": "the starting surface", "formula": "Hf₃₆O₆₀Cl₂₄", "other_starts_relaxed_by_dft_lie_higher_by_eV": [0.72, 0.72, 0.75, 0.76], "bonded_neighbours_Å": {"Hf107": "O104 2.06, Cl109 2.29, Cl110 2.34, Cl120 2.50, Cl114 2.52, Cl116 2.86"}, "bonds_that_tie_it_to_the_surface_Å": {"Hf107": [2.06, 2.5, 2.52, 2.86]}, "bader_charges_e": {"Hf107": 2.5}, "gap_eV": {"r²SCAN+rVV10": 3.55, "HSE06-D3(BJ)": 4.51}, "band_edges_from_the_vacuum_eV": {"r²SCAN+rVV10": {"highest_filled": -7.9, "lowest_empty": -4.36}, "HSE06-D3(BJ)": {"highest_filled": -8.5, "lowest_empty": -4.0}}, "dipole_e_Å": -0.1, "positions_Å": "O104 6.71 9.08 15.71; Hf107 6.29 8.54 17.65; Cl109 7.94 8.76 19.23; Cl110 4.61 7.65 19.00; Cl114 7.03 6.25 16.92; Cl116 3.93 8.69 16.04; Cl120 5.54 10.93 17.63"}, {"state": "the surface with 1 OH on its Hf atom and 1 Cl fewer", "formula": "Hf₃₆HO₆₁Cl₂₃", "other_starts_relaxed_by_dft_lie_higher_by_eV": [0.1], "bonded_neighbours_Å": {"Hf107": "O80 2.03, O104 2.06, O97 2.10, O84 2.15, O120 2.22, Cl113 2.50, Cl115 2.64"}, "bonds_that_tie_it_to_the_surface_Å": {"Hf107": [2.03, 2.06, 2.1, 2.15, 2.5, 2.64]}, "ligands'_bonds_to_metal_atoms_Å": ["OH: O120–Hf88 2.12, O120–Hf101 2.21, O120–Hf107 2.22"], "rise_from_its_starting_place_Å": -2.53, "bader_charges_e": {"Hf107": 2.69, "O120": -1.35, "sum over the ligands": -0.7}, "gap_eV": {"r²SCAN+rVV10": 3.55, "HSE06-D3(BJ)": 4.54}, "band_edges_from_the_vacuum_eV": {"r²SCAN+rVV10": {"highest_filled": -7.79, "lowest_empty": -4.23}, "HSE06-D3(BJ)": {"highest_filled": -8.39, "lowest_empty": -3.85}}, "dipole_e_Å": -0.04, "positions_Å": "O80 6.14 6.46 13.61; O84 3.32 7.42 13.80; Hf88 2.08 9.07 14.39; O97 4.18 5.32 14.81; Hf101 5.22 10.65 14.89; O104 6.34 8.80 15.08; Hf107 5.01 7.22 15.12; Cl113 6.73 6.15 16.60; Cl115 3.09 6.79 16.88; O120 3.85 9.06 15.57; H121 3.85 9.31 16.52"}, {"state": "H₂O", "formula": "H₂O", "bonded_neighbours_Å": {"H1": "O2 0.96"}, "bader_charges_e": {"H1": 0.57, "O2": -1.14}}, {"state": "HCl", "formula": "HCl", "bonded_neighbours_Å": {"H1": "Cl2 1.28"}, "bader_charges_e": {"H1": 0.29, "Cl2": -0.29}}, {"state": "the surface without its Hf atom and 4 Cl", "formula": "Hf₃₅O₆₀Cl₂₀", "other_starts_relaxed_by_dft_lie_higher_by_eV": [0.0, 0.34, 0.34, 0.5], "bonded_neighbours_Å": {"Cl115": "Hf94 2.48, Hf101 2.60", "O104": "Hf88 1.93, Hf101 1.98", "Hf101": "O104 1.98, O98 1.98, O77 2.00, O93 2.15, O87 2.29, Cl115 2.60", "Hf94": "O99 2.06, O85 2.11, O82 2.12, O93 2.16, O73 2.22, Cl115 2.48, Cl111 2.68", "Cl108": "Hf59 2.53, Hf89 2.55", "Cl109": "Hf95 2.54, Hf100 2.62", "Hf89": "O105 2.04, O80 2.05, O85 2.20, O83 2.25, O71 2.34, Cl114 2.38, Cl108 2.55", "Hf88": "O104 1.93, O84 2.08, O92 2.14, O79 2.20, O72 2.24, O87 2.26, Cl113 2.69"}, "gap_eV": {"r²SCAN+rVV10": 3.48, "HSE06-D3(BJ)": 4.45}, "dipole_e_Å": 0.34, "positions_Å": "Hf88 2.24 9.04 14.48; Hf89 7.80 5.41 14.71; Hf94 8.46 9.37 14.71; Hf101 5.12 10.62 14.81; O104 3.85 9.27 15.52; Cl108 5.81 6.82 13.96; Cl109 3.71 5.14 16.27; Cl115 6.57 9.03 16.29"}, {"state": "HfCl₃(OH)", "formula": "HfHOCl₃", "bonded_neighbours_Å": {"Hf1": "O5 1.87, Cl3 2.32, Cl4 2.32, Cl2 2.32"}, "bader_charges_e": {"Hf1": 2.48, "Cl2": -0.63, "Cl3": -0.63, "Cl4": -0.63, "O5": -1.25}, "homo_lumo_gap_eV": {"r²SCAN+rVV10": 6.18, "HSE06-D3(BJ)": 7.12}, "positions_Å": "Hf1 8.29 7.91 8.17; Cl2 9.47 6.19 7.16; Cl3 6.37 7.07 9.16; Cl4 9.62 8.92 9.78; O5 7.82 9.17 6.88; H6 7.60 9.82 6.21"}, {"state": "HfCl₄", "formula": "HfCl₄", "bonded_neighbours_Å": {"Hf1": "Cl5 2.30, Cl4 2.30, Cl2 2.30, Cl3 2.30"}, "bader_charges_e": {"Hf1": 2.39, "Cl5": -0.6}}]}, "run_times": ["r²SCAN+rVV10 relaxation in our DFT code, with the learned potential PET-MAD choosing the steps, 19 runs (115 to 121 atoms): 49 to 175 s each on 16 vCPUs (AMD EPYC, AMD EPYC 9755, Intel Xeon).", "r²SCAN+rVV10 single point in our DFT code, with a search for lower electronic states, 19 runs (115 to 121 atoms): 109 to 306 s each on 16 vCPUs (AMD EPYC, AMD EPYC 9755, Intel Xeon, Intel Xeon 6975P-C).", "search for low forms with the learned potential PET-MAD and D3(BJ), 4 runs (115 to 121 atoms): 1,365 to 2,936 s each on 16 vCPUs (AMD EPYC, Intel Xeon).", "search for low forms with the learned potential PET-MAD and D3(BJ), 3 runs (115 to 120 atoms): 1,703 to 2,134 s each on 32 vCPUs (AMD EPYC, Intel Xeon).", "rev-vdW-DF2 single point in our DFT code, with a search for lower electronic states, 4 runs (115 to 121 atoms): 59 to 175 s each on 16 vCPUs (AMD EPYC, AMD EPYC 9755, Intel Xeon).", "RPBE single point in our DFT code, with a search for lower electronic states, 4 runs (115 to 121 atoms): 42 to 152 s each on 16 vCPUs (AMD EPYC, AMD EPYC 9755, Intel Xeon).", "HSE06-D3(BJ) single point in our DFT code, with a search for lower electronic states (120 atoms): 22 s on one H100.", "ωB97M-V single point in our DFT code, with a search for lower electronic states, 2 runs (120 to 121 atoms): 77 to 98 s each on one H100.", "HSE06-D3(BJ) single point in our DFT code, with a search for lower electronic states, 2 runs (115 to 121 atoms): 547 to 827 s each on 16 vCPUs (AMD EPYC, Intel Xeon 6975P-C).", "a run of our DFT code that needed more memory (121 atoms): 1,615 s on 16 vCPUs (AMD EPYC).", "search for a molecule's low forms with the learned potential OrbMol-v2, 4 runs (2 to 6 atoms): 8 to 15 s each on 8 vCPUs (AMD EPYC, Intel Xeon).", "r²SCAN+rVV10 relaxation of a molecule in our DFT code, with the learned potential OrbMol-v2 choosing the steps, 4 runs (2 to 6 atoms): 13 to 60 s each on 16 vCPUs (AMD EPYC, Intel Xeon).", "r²SCAN+rVV10 single point of a molecule in our DFT code, with a search for lower electronic states, 4 runs (2 to 6 atoms): 32 to 64 s each on 8 vCPUs (AMD EPYC).", "rev-vdW-DF2 single point of a molecule in our DFT code, with a search for lower electronic states, 4 runs (2 to 6 atoms): 18 to 34 s each on 8 vCPUs (AMD EPYC).", "RPBE single point of a molecule in our DFT code, with a search for lower electronic states, 4 runs (2 to 6 atoms): 9 to 20 s each on 8 vCPUs (AMD EPYC).", "HSE06-D3(BJ) single point of a molecule in our DFT code, with a search for lower electronic states, 2 runs (2 to 3 atoms): 17 to 20 s each on 8 vCPUs (AMD EPYC).", "ωB97M-V single point of a molecule in our DFT code, with a search for lower electronic states, 2 runs (2 to 3 atoms): 60 to 66 s each on 8 vCPUs (AMD EPYC).", "HSE06-D3(BJ) single point in our DFT code, with a search for lower electronic states (115 atoms): 23 s on one H200.", "ωB97M-V single point in our DFT code, with a search for lower electronic states (115 atoms): 60 s on one H200.", "HSE06-D3(BJ) single point of a molecule in our DFT code, with a search for lower electronic states, 2 runs (5 to 6 atoms): 11 to 12 s each on one H100.", "ωB97M-V single point of a molecule in our DFT code, with a search for lower electronic states (6 atoms): 17 s on one H100.", "ωB97M-V single point of a molecule in our DFT code, with a search for lower electronic states (5 atoms): 16 s on one H200.", "ωB97M-V single point in our DFT code, with a search for lower electronic states (115 atoms): 2,744 s on 16 vCPUs (AMD EPYC)."]}